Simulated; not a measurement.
{"formula": "Y4Sc3S8", "space_group": "C2/m", "property": "relaxed structure and formation energy", "method": {"name": "r²SCAN", "program": "dft", "known_error": "On compounds other than oxides and halides in our tests, it missed measured formation enthalpies by 0.06 eV per atom and volumes by 1.6% on average. Its competing phases and elements may have used any of our builds. Put on one zero, their energies agreed within 0.13 meV per atom in nine of ten, but about one magnetic run in fifty ended in another state."}, "notes": ["A learned potential took the relaxation's first steps, and DFT finished it. No distortion of lower symmetry was looked for, except any that an order of spins or orbitals brings, so the crystal may be unstable against one.", "The hull is built from a list of measured and predicted phases of these elements, in the same method. Most of those were relaxed by a learned potential and then loosely by DFT, which in a few left the potential's cell as it was.", "In our tests the cohesive energies of 22 transition metals missed by 0.4 eV per atom on average, and a compound carries its elements' errors in proportion.", "The states at the Fermi level are averaged over about 0.1 eV.", "A label such as Y1 counts that element's sites, in the structure's order.", "The formation energy is relative to hcp Y (ferromagnetic in r²SCAN, unlike the real metal; the moments lower that metal by about 40 meV per Y atom), hcp Sc (ferromagnetic in r²SCAN, unlike the real metal; the moments lower that metal by about 40 meV per Sc atom) and orthorhombic S₈.", "Our list of phases has no other structure of this formula, so none was compared."], "values": {"formation_energy_eV_per_atom": -2.241, "energy_above_hull_meV_per_atom": 39, "cohesive_energy_eV_per_atom": 5.72, "band_gap_eV": 0.0, "states_at_fermi_level_per_eV_per_atom": 0.36, "unenhanced_sommerfeld_coefficient_mJ_per_K2_per_mol_of_atoms": 0.85, "density_g_per_cm3": 3.97, "volume_Å3_per_atom": 20.84, "magnetic_order": "none", "dimensions_of_bonding": 3, "is_polar": false, "nearest_neighbours_Å": {"Sc–S": 2.64, "Y–S": 2.69}, "neighbours": {"Y1 and Y2": "6 S at 2.73 to 2.75 Å [YS₆ octahedron]", "Y3": "6 S (4 at 2.69 and 2 at 2.70 Å) [YS₆ octahedron]", "Sc1": "6 S at 2.64 Å [ScS₆ octahedron]", "Sc2": "6 S at 2.69 Å [ScS₆ octahedron]", "S1": "3 Y (2 at 2.69 and 1 at 2.73 Å) and 2 Sc at 2.69 Å", "S2": "3 Sc (1 at 2.64 and 2 at 2.69 Å) and 3 Y (2 at 2.70 and 1 at 2.75 Å)", "S3": "3 Sc (1 at 2.64 and 2 at 2.69 Å) and 2 Y at 2.73 and 2.75 Å", "S4": "1 Sc at 2.64 Å and 4 Y (2 at 2.69, 1 at 2.73 and 1 at 2.75 Å)"}, "shortest_distances_of_other_pairs_Å": {"Y–Sc": 3.79, "Y–Y": 3.81, "Sc–Sc": 3.81}, "lowest_mixture_of_other_formulas": [{"formula": "Y6ScS8", "space_group": "Fm-3m", "share_of_atoms": 0.667, "formation_energy_eV_per_atom": -2.326, "structure_is_from": "Alexandria"}, {"formula": "Sc5S6", "space_group": "C2/m", "share_of_atoms": 0.244, "formation_energy_eV_per_atom": -2.213, "structure_is_from": "Alexandria"}, {"formula": "ScS", "space_group": "P6_3/mmc", "share_of_atoms": 0.089, "formation_energy_eV_per_atom": -2.123, "structure_is_by_analogy": true}], "energy_above_that_mixture_meV_per_atom": 39}, "structure": {"cell": {"a": 10.773, "b": 10.768, "c": 7.582, "beta": 134.7}, "sites": [["Y", "2a", 0, 0, 0], ["Y", "2d", 0, 0.5, 0.5], ["Y", "4e", 0.25, 0.25, 0], ["Sc", "2c", 0, 0, 0.5], ["Sc", "4f", 0.25, 0.25, 0.5], ["S", "4g", 0, 0.2533, 0], ["S", "4h", 0, 0.2449, 0.5], ["S", "4i", 0.248, 0, 0.5066], ["S", "4i", 0.2478, 0, 0.9894]], "relaxed_in": "r²SCAN", "before_relaxation": {"source": "a calculated one from the Alexandria database", "space_group": "C2/m", "cell": {"a": 10.789, "b": 10.796, "c": 7.594, "beta": 134.72}, "sites": [["Y", "2a", 0, 0, 0], ["Y", "2d", 0, 0.5, 0.5], ["Y", "4e", 0.25, 0.25, 0], ["Sc", "2c", 0, 0, 0.5], ["Sc", "4f", 0.25, 0.25, 0.5], ["S", "4g", 0, 0.2542, 0], ["S", "4h", 0, 0.2446, 0.5], ["S", "4i", 0.2489, 0, 0.5088], ["S", "4i", 0.2488, 0, 0.9889]]}}, "notes_on_the_results": {"notes": ["Through its 6 S, Y1 shares edges with 6 Y and 6 Sc. Through its 6 S, Y2 shares edges with 6 Y and 4 Sc, and corners with 6 Sc. Through its 6 S, Y3 shares edges with 4 Y and 6 Sc, and corners with 6 Y (Y–S–Y 177 to 178°). Through its 6 S, Sc1 shares edges with 6 Y and 4 Sc, and corners with 6 Y. Through its 6 S, Sc2 shares edges with 8 Y and 2 Sc, and corners with 6 Sc (Sc–S–Sc 177 to 178°).", "No lower state came from starting with parallel or opposed spins."]}, "run_times": {"relaxation_and_ground_state": ["The learned potential PET-MAD, first guess at the structure, which DFT may not use (15 atoms): 12 s on 4 vCPUs (AMD EPYC).", "r²SCAN single point (15 atoms, 3×3×3 k-mesh, spin-polarised): 16 s on 4 vCPUs (AMD EPYC).", "r²SCAN single point, 11 runs: from 7 s (15 atoms, 5×5×5 k-mesh, light settings) to 38 s (30 atoms, 64 k-points, spin-polarised, light settings) on 16 vCPUs (AMD EPYC), summing to 3.0 min.", "r²SCAN relaxation, 2 runs (15 atoms): 13 s (5×5×5 k-mesh, 5 steps) and 17 s (300 k-points, 4 steps) on 16 vCPUs (AMD EPYC).", "r²SCAN single point with band energies (15 atoms, 144 k-points, bands at 239 k-points): 19 s on 16 vCPUs (AMD EPYC).", "Together these used 62 vCPU-minutes."]}}